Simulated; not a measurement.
{"formula": "Na3YbCl6", "space_group": "R3", "property": "altermagnetism and spin splitting", "method": {"name": "r²SCAN+rVV10", "program": "dft", "known_error": "Its classing of a given order agreed with a second analysis for all 137 antiferromagnets in our tests, so it is as sure as the calculated order and structure."}, "notes": ["These values belong to the calculated collinear order, which may well not be the real one, and another order would have others.", "The values leave out spin–orbit coupling.", "The remaining notes are on the crystal's structure and ground state.", "r²SCAN binds trivalent Yb too weakly, by about 0.6 eV for each Yb atom beyond its usual error, and divalent YbCl₂ by 0.4, in our tests against measurement. It also puts Yb's filled 4f levels too high, which narrows the gap of a compound of divalent Yb or closes it.", "Beside the open 4f shell of trivalent Ce, Eu or Yb, the gap in r²SCAN+rVV10 usually opens at the 4f levels, and was 4 to 8 times too narrow in our tests on five oxides.", "With spin–orbit coupling a gap in r²SCAN+rVV10 is usually too narrow, so it needn't be nearer the real one than the gap without.", "r²SCAN+rVV10 can choose the wrong magnetic order, or give one to a crystal that really has none."], "caution": "The crystal's structure or ground state is in some doubt; see the notes after the results.", "values": {"is_altermagnet": false, "largest_spin_moment_within_a_sphere_μB": 0.89}, "structure": {"cell": {"a": 6.881, "c": 18.278}, "sites": [["Na", "3a", 0, 0, 0], ["Na", "3a", 0, 0, 0.1988], ["Na", "3a", 0, 0, 0.4925], ["Yb", "3a", 0, 0, 0.6915], ["Cl", "9b", 0.0325, 0.3361, 0.7657], ["Cl", "9b", 0.0385, 0.6735, 0.2698]], "relaxed_in": "r²SCAN+rVV10", "starting_structure": "a guess, made by putting other elements into another crystal's structure, and relaxing or resizing it with learned potentials"}, "ground_state": {"method": "r²SCAN+rVV10", "program": "dft", "energy_above_hull_meV_per_atom": 0, "magnetic_order": "antiferromagnetic", "kind_of_order_is_decided_in_this_method": false}, "notes_on_the_results": {"notes": ["In the calculated order, spins are parallel out to 6.88 Å, and opposed in all of the Yb–Yb pairs at 7.27 Å and in all at 10.01 Å. The real crystal's pattern can be another.", "It isn't an altermagnet, since a translation takes one spin's atoms to the other's, which makes the two spins' bands the same at every k-point. None of the orders that were searched is one.", "The remaining notes are on the crystal's structure and ground state.", "The magnetic order is undecided, since the lowest states are too close to rank with confidence.", "The gap depends on the order: in r²SCAN+rVV10 and on the same k-points, another state, with a net moment of 1.0 μB per formula unit, has a gap that is 0.08 eV narrower."]}}